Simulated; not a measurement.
{"material": "Pt(111) on NiSi₂(110) (fluorite structure)", "family": "metal films on ceramics with which they would react", "design": {"metal": "Pt(111)", "substrate": "NiSi2(110)"}, "interface": "Pt(111) on NiSi₂(110) (fluorite structure)", "metal_structure": "fcc", "model": "A clean film on a clean face, at 0 K. It is strained to a common cell with at least six of its atoms to a layer, and never to a smaller one or a multiple of that, even where the two lattices match, so it usually meets the face at many different sites. The work of adhesion is the work to part them, or twice the metal's surface energy if that is less. The contact angle follows from it by the Young–Dupré equation.", "method": "r²SCAN+rVV10 with PAW at 450 eV, in the DFT code. The learned potential PET-MAD searched for the face's reconstruction and the film's placing, and DFT relaxed the lowest that it found, with the ceramic's lower half held and the film's outer layers rigid. There is no dipole correction. Each material's crystal and surface energy, and an insulator's band edges, were calculated once beforehand, and aren't among this design's timed runs.", "check_against_measurements": {"summary": "This method failed its check. On 45 pairs that would react, changes in the work of adhesion were 1.3 J/m² from those of liquid drops, mostly read at second hand, where 0.45 was allowed and predicting none gives 0.94. Under half of the large changes had the right sign. The drops' works were divided by 0.78, for temperature. A real drop lies on the products of its reaction, while this film lies on the unreacted crystal. The angle was not scored, and the height and any barrier are unchecked.", "properties": {}}, "work_of_adhesion_J_per_m2": 3.95, "work_to_part_J_per_m2": 3.95, "work_to_part_before_sides_relax_J_per_m2": 4.36, "work_to_part_by_PET_MAD_J_per_m2": 3.31, "given_back_as_sides_relax_J_per_m2": {"film": 0.24, "ceramic": 0.17}, "contact_angle_degrees": 28, "metal_surface_energy_J_per_m2": 2.1, "ceramic_surface_energy_mean_of_both_faces_J_per_m2": 1.48, "first_layer_above_highest_ceramic_atom_angstrom": 1.91, "first_layer_to_nearest_ceramic_atom": {"Pt–Ni": {"least_angstrom": 2.56, "mean_angstrom": 2.91, "film_atoms": 16, "film_atoms_near_the_least": 9, "near_means_within_angstrom": 0.35}, "Pt–Si": {"least_angstrom": 2.3, "mean_angstrom": 2.47, "film_atoms": 16, "film_atoms_near_the_least": 15, "near_means_within_angstrom": 0.35}}, "in_the_top_angstrom_of_a_cell_of_the_bare_face": "2 Si and 1 Ni", "area_angstrom2": 102.2, "film_principal_strains": [-0.0117, -0.0316], "angle_as_laid_between_film_shortest_in_plane_bond_and_face_shortest_repeat_degrees": 29.5, "k_mesh": [5, 2, 1], "crystals": ["NiSi₂ is indexed in Fm-3m, with a = 5.376 Å, as DFT relaxed it. It started from the Crystallography Open Database's entry 1537763, which PET-MAD relaxed first."], "structure_relaxed_by_PET_MAD": {"cell_angstrom": [[0.0, 5.376, 0.0], [-19.008, 0.0, 0.0], [0.0, 0.0, 27.805]], "elements": ["Ni", "Ni", "Ni", "Ni", "Ni", "Si", "Si", "Si", "Si", "Si", "Si", "Si", "Si", "Si", "Si", "Ni", "Ni", "Ni", "Ni", "Ni", "Si", "Si", "Si", "Si", "Si", "Si", "Si", "Si", "Si", "Si", "Ni", "Ni", "Ni", "Ni", "Ni", "Si", "Si", "Si", "Si", "Si", "Si", "Si", "Si", "Si", "Si", "Ni", "Ni", "Ni", "Ni", "Ni", "Si", "Si", "Si", "Si", "Si", "Si", "Si", "Si", "Si", "Si", "Ni", "Ni", "Ni", "Ni", "Ni", "Si", "Si", "Si", "Si", "Si", "Si", "Si", "Si", "Si", "Si", "Pt", "Pt", "Pt", "Pt", "Pt", "Pt", "Pt", "Pt", "Pt", "Pt", "Pt", "Pt", "Pt", "Pt", "Pt", "Pt", "Pt", "Pt", "Pt", "Pt", "Pt", "Pt", "Pt", "Pt", "Pt", "Pt", "Pt", "Pt", "Pt", "Pt", "Pt", "Pt", "Pt", "Pt", "Pt", "Pt", "Pt", "Pt", "Pt", "Pt", "Pt", "Pt", "Pt", "Pt", "Pt", "Pt", "Pt", "Pt", "Pt", "Pt", "Pt", "Pt", "Pt", "Pt", "Pt", "Pt", "Pt", "Pt", "Pt", "Pt", "Pt", "Pt", "Pt", "Pt"], "positions_angstrom": [[-13.308, 2.687, 5.594], [-9.506, 2.687, 5.594], [-5.705, 2.687, 5.594], [-1.903, 2.687, 5.594], [-17.11, 2.687, 5.594], [-15.209, 1.258, 5.5], [-11.407, 1.258, 5.5], [-7.606, 1.258, 5.5], [-3.804, 1.258, 5.5], [-0.002, 1.258, 5.5], [-15.209, 4.116, 5.5], [-11.407, 4.116, 5.5], [-7.606, 4.116, 5.5], [-3.804, 4.116, 5.5], [-0.002, 4.116, 5.5], [-15.205, 5.376, 7.509], [-11.404, 5.376, 7.509], [-7.602, 5.376, 7.509], [-3.801, 5.376, 7.509], [-19.007, 5.376, 7.509], [-13.305, 4.031, 7.402], [-9.504, 4.031, 7.402], [-5.702, 4.031, 7.402], [-1.9, 4.031, 7.402], [-17.107, 4.031, 7.402], [-13.305, 1.345, 7.402], [-9.504, 1.345, 7.402], [-5.702, 1.345, 7.402], [-1.901, 1.345, 7.402], [-17.107, 1.345, 7.402], [-13.305, 2.688, 9.35], [-9.504, 2.688, 9.35], [-5.702, 2.688, 9.35], [-1.901, 2.688, 9.35], [-17.107, 2.688, 9.35], [-15.206, 1.344, 9.35], [-11.405, 1.344, 9.35], [-7.603, 1.344, 9.35], [-3.802, 1.344, 9.35], [0.0, 1.344, 9.35], [-15.206, 4.032, 9.35], [-11.405, 4.032, 9.35], [-7.603, 4.032, 9.35], [-3.802, 4.032, 9.35], [0.0, 4.032, 9.35], [-15.182, 5.394, 11.228], [-11.404, 5.37, 11.319], [-7.604, 5.362, 11.237], [-3.8, 5.368, 11.322], [-0.025, 5.393, 11.226], [-13.307, 4.029, 11.27], [-9.514, 4.03, 11.268], [-5.69, 4.035, 11.256], [-1.9, 4.028, 11.272], [-17.108, 4.099, 11.128], [-13.303, 1.349, 11.273], [-9.509, 1.317, 11.254], [-5.693, 1.311, 11.242], [-1.904, 1.348, 11.273], [-17.107, 1.335, 11.166], [-13.404, 2.684, 13.071], [-9.502, 2.655, 13.03], [-5.697, 2.656, 13.003], [-1.812, 2.681, 13.069], [-17.112, 2.76, 12.866], [-15.38, 1.341, 13.13], [-11.491, 1.324, 13.308], [-7.593, 1.301, 13.156], [-3.724, 1.316, 13.317], [-18.84, 1.34, 13.131], [-15.319, 4.081, 13.11], [-11.464, 3.993, 13.281], [-7.594, 3.998, 13.143], [-3.748, 3.994, 13.296], [-18.907, 4.076, 13.107], [-19.522, 6.601, 15.312], [-36.126, 5.202, 14.49], [-24.271, 6.646, 15.189], [-21.879, 5.297, 15.118], [-19.525, 9.304, 15.322], [-36.141, 7.884, 15.421], [-29.018, 6.642, 15.216], [-26.647, 5.315, 15.083], [-24.268, 9.354, 15.206], [-21.903, 7.98, 15.4], [-33.74, 6.595, 15.32], [-31.39, 5.292, 15.094], [-29.022, 9.352, 15.232], [-26.645, 8.005, 15.216], [-33.737, 9.305, 15.331], [-31.373, 7.975, 15.415], [-20.292, 7.969, 17.716], [-36.929, 6.596, 17.682], [-25.062, 7.985, 17.649], [-22.692, 6.629, 17.686], [-20.31, 5.282, 17.669], [-36.924, 9.314, 17.651], [-29.773, 7.98, 17.71], [-27.413, 6.635, 17.626], [-25.055, 5.299, 17.598], [-22.691, 9.331, 17.688], [-34.551, 7.962, 17.708], [-32.166, 6.614, 17.697], [-29.774, 5.293, 17.632], [-27.412, 9.335, 17.631], [-34.571, 5.273, 17.642], [-32.163, 9.327, 17.702], [-21.066, 9.319, 20.039], [-18.69, 7.974, 20.039], [-25.818, 9.319, 20.039], [-23.442, 7.974, 20.039], [-21.066, 6.63, 20.039], [-18.69, 5.286, 20.039], [-30.57, 9.319, 20.039], [-28.194, 7.974, 20.039], [-25.818, 6.63, 20.039], [-23.442, 5.286, 20.039], [-35.322, 9.319, 20.039], [-32.946, 7.974, 20.039], [-30.57, 6.63, 20.039], [-28.194, 5.286, 20.039], [-35.322, 6.63, 20.039], [-32.946, 5.286, 20.039], [-19.482, 6.63, 22.305], [-36.114, 5.286, 22.305], [-24.234, 6.63, 22.305], [-21.858, 5.286, 22.305], [-19.482, 9.319, 22.305], [-36.114, 7.974, 22.305], [-28.986, 6.63, 22.305], [-26.61, 5.286, 22.305], [-24.234, 9.319, 22.305], [-21.858, 7.974, 22.305], [-33.738, 6.63, 22.305], [-31.362, 5.286, 22.305], [-28.986, 9.319, 22.305], [-26.61, 7.974, 22.305], [-33.738, 9.319, 22.305], [-31.362, 7.974, 22.305]]}, "structure_relaxed_by_DFT": {"cell_angstrom": [[0.0, 5.376, 0.0], [-19.008, 0.0, 0.0], [0.0, 0.0, 27.805]], "elements": ["Ni", "Ni", "Ni", "Ni", "Ni", "Si", "Si", "Si", "Si", "Si", "Si", "Si", "Si", "Si", "Si", "Ni", "Ni", "Ni", "Ni", "Ni", "Si", "Si", "Si", "Si", "Si", "Si", "Si", "Si", "Si", "Si", "Ni", "Ni", "Ni", "Ni", "Ni", "Si", "Si", "Si", "Si", "Si", "Si", "Si", "Si", "Si", "Si", "Ni", "Ni", "Ni", "Ni", "Ni", "Si", "Si", "Si", "Si", "Si", "Si", "Si", "Si", "Si", "Si", "Ni", "Ni", "Ni", "Ni", "Ni", "Si", "Si", "Si", "Si", "Si", "Si", "Si", "Si", "Si", "Si", "Pt", "Pt", "Pt", "Pt", "Pt", "Pt", "Pt", "Pt", "Pt", "Pt", "Pt", "Pt", "Pt", "Pt", "Pt", "Pt", "Pt", "Pt", "Pt", "Pt", "Pt", "Pt", "Pt", "Pt", "Pt", "Pt", "Pt", "Pt", "Pt", "Pt", "Pt", "Pt", "Pt", "Pt", "Pt", "Pt", "Pt", "Pt", "Pt", "Pt", "Pt", "Pt", "Pt", "Pt", "Pt", "Pt", "Pt", "Pt", "Pt", "Pt", "Pt", "Pt", "Pt", "Pt", "Pt", "Pt", "Pt", "Pt", "Pt", "Pt", "Pt", "Pt", "Pt", "Pt"], "positions_angstrom": [[-13.308, 2.687, 5.594], [-9.506, 2.687, 5.594], [-5.705, 2.687, 5.594], [-1.903, 2.687, 5.594], [-17.11, 2.687, 5.594], [-15.209, 1.258, 5.5], [-11.407, 1.258, 5.5], [-7.606, 1.258, 5.5], [-3.804, 1.258, 5.5], [-0.002, 1.258, 5.5], [-15.209, 4.116, 5.5], [-11.407, 4.116, 5.5], [-7.606, 4.116, 5.5], [-3.804, 4.116, 5.5], [-0.002, 4.116, 5.5], [-15.205, 5.376, 7.509], [-11.404, 5.376, 7.509], [-7.602, 5.376, 7.509], [-3.801, 5.376, 7.509], [-19.007, 5.376, 7.509], [-13.305, 4.031, 7.402], [-9.504, 4.031, 7.402], [-5.702, 4.031, 7.402], [-1.9, 4.031, 7.402], [-17.107, 4.031, 7.402], [-13.305, 1.345, 7.402], [-9.504, 1.345, 7.402], [-5.702, 1.345, 7.402], [-1.901, 1.345, 7.402], [-17.107, 1.345, 7.402], [-13.305, 2.688, 9.35], [-9.504, 2.688, 9.35], [-5.702, 2.688, 9.35], [-1.901, 2.688, 9.35], [-17.107, 2.688, 9.35], [-15.206, 1.344, 9.35], [-11.405, 1.344, 9.35], [-7.603, 1.344, 9.35], [-3.802, 1.344, 9.35], [0.0, 1.344, 9.35], [-15.206, 4.032, 9.35], [-11.405, 4.032, 9.35], [-7.603, 4.032, 9.35], [-3.802, 4.032, 9.35], [0.0, 4.032, 9.35], [-15.176, 5.377, 11.216], [-11.412, 5.369, 11.312], [-7.596, 5.366, 11.245], [-3.784, 5.37, 11.308], [-0.028, 5.378, 11.215], [-13.306, 4.015, 11.277], [-9.513, 4.038, 11.258], [-5.682, 4.04, 11.251], [-1.893, 4.015, 11.275], [-17.105, 4.079, 11.139], [-13.305, 1.35, 11.273], [-9.511, 1.318, 11.248], [-5.684, 1.316, 11.241], [-1.895, 1.354, 11.272], [-17.105, 1.303, 11.152], [-13.426, 2.676, 13.082], [-9.535, 2.666, 13.015], [-5.647, 2.665, 13.0], [-1.773, 2.68, 13.083], [-17.102, 2.703, 12.857], [-15.369, 1.3, 13.11], [-11.486, 1.336, 13.295], [-7.591, 1.367, 13.144], [-3.705, 1.334, 13.295], [-18.84, 1.305, 13.106], [-15.34, 4.063, 13.1], [-11.476, 3.991, 13.279], [-7.59, 3.957, 13.131], [-3.718, 3.999, 13.277], [-18.862, 4.069, 13.101], [-19.484, 6.653, 15.313], [-36.107, 5.29, 14.526], [-24.238, 6.662, 15.185], [-21.834, 5.319, 15.086], [-19.49, 9.346, 15.32], [-36.112, 7.981, 15.419], [-28.978, 6.662, 15.196], [-26.615, 5.332, 15.031], [-24.235, 9.372, 15.197], [-21.887, 8.004, 15.4], [-33.722, 6.652, 15.314], [-31.379, 5.321, 15.077], [-28.983, 9.376, 15.208], [-26.602, 8.022, 15.275], [-33.718, 9.352, 15.316], [-31.329, 8.007, 15.399], [-20.286, 7.987, 17.697], [-36.919, 6.619, 17.644], [-25.057, 7.991, 17.647], [-22.69, 6.633, 17.656], [-20.323, 5.3, 17.643], [-36.919, 9.353, 17.642], [-29.771, 7.988, 17.683], [-27.413, 6.639, 17.612], [-25.056, 5.304, 17.575], [-22.69, 9.341, 17.662], [-34.532, 7.988, 17.699], [-32.156, 6.625, 17.658], [-29.775, 5.302, 17.593], [-27.414, 9.343, 17.62], [-34.569, 5.299, 17.607], [-32.155, 9.348, 17.664], [-21.091, 9.317, 19.981], [-18.715, 7.973, 19.981], [-25.843, 9.317, 19.981], [-23.467, 7.973, 19.981], [-21.091, 6.629, 19.981], [-18.715, 5.285, 19.981], [-30.595, 9.317, 19.981], [-28.219, 7.973, 19.981], [-25.843, 6.629, 19.981], [-23.467, 5.285, 19.981], [-35.347, 9.317, 19.981], [-32.971, 7.973, 19.981], [-30.595, 6.629, 19.981], [-28.219, 5.285, 19.981], [-35.347, 6.629, 19.981], [-32.971, 5.285, 19.981], [-19.507, 6.629, 22.248], [-36.139, 5.285, 22.248], [-24.259, 6.629, 22.248], [-21.883, 5.285, 22.248], [-19.507, 9.317, 22.248], [-36.139, 7.973, 22.248], [-29.011, 6.629, 22.248], [-26.635, 5.285, 22.248], [-24.259, 9.317, 22.248], [-21.883, 7.973, 22.248], [-33.763, 6.629, 22.248], [-31.387, 5.285, 22.248], [-29.011, 9.317, 22.248], [-26.635, 7.973, 22.248], [-33.763, 9.317, 22.248], [-31.387, 7.973, 22.248]]}, "notes_on_the_results": {"warnings": ["The ceramic itself would cleave for less than the work of adhesion, at 2.95 J/m².", "By PET-MAD's energies of known phases, these two would react, by 0.52 eV an atom. This is their contact before any new phase has grown."]}, "run_times": ["search of a film's placings with PET-MAD (139 atoms): 116 s on 16 vCPUs (AMD EPYC).", "r²SCAN+rVV10 relaxation of a slab, 5 runs (64 to 139 atoms): 92 to 699 s each on 16 vCPUs (AMD EPYC, Intel Xeon)."]}